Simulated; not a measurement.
{"formula": "CoNi", "space_group": "P4/mmm", "property": "optical response and colour of a metal", "method": {"name": "r²SCAN", "program": "dft", "known_error": "In our tests on 21 metals, its reflectance near 633 nm missed the measured one by 4 percentage points in the median, but by 19 to 28 in copper, TiN and AuAl₂, and in an earlier test by 38 in VN."}, "notes": ["The spectrum is that of independent particles, without local fields or spin–orbit coupling. The free electrons' damping isn't calculated, but taken as 0.1 eV. The transitions between bands are smeared by 0.1 eV, and their lifetimes, which would smooth peaks and dips, are left out.", "A reflectance is a flat surface's at normal incidence, and the colour is that of its mirror reflection in daylight. They and ε are means over polarisations. The film is free-standing and has that mean ε, and the sunlight is AM1.5G. The sphere is far smaller than the wavelength, and a value for a range is a mean over photon energy. The dip is the lowest clear local minimum from 390 to 750 nm, and its place is only rough.", "These are the figures of the magnetic order that is given, and can change much with that order. The plasma energy and colour can be far off if the moments are false.", "The lowest plasmon is taken as the first energy at which ε₁ rises through zero with an ε₂ under 2, or under 5 if that zero is sharp. The strongest peak of energy loss can lie far higher. Over 8 eV ε₁ often grazes zero, so the plasmon can be many eV wide, and another zero could have counted. Its energy hasn't been tested against measurement.", "The remaining notes are on the crystal's structure and ground state.", "r²SCAN puts the magnetic metals Cr, Fe and Co too low in energy beside many of their compounds, so one that has been made can seem unstable, most of all where that element is among its competing phases.", "r²SCAN can give a metal moments that are too large, or that the real one lacks, and can choose the wrong order."], "structure": {"cell": {"a": 2.43, "c": 3.602}, "sites": [["Co", "1a", 0, 0, 0], ["Ni", "1d", 0.5, 0.5, 0.5]], "relaxed_in": "r²SCAN", "starting_structure": "a calculated one from the Alexandria database"}, "values": {"unscreened_plasma_energy_of_free_electrons_eV": 7.38, "least_unscreened_plasma_energy_over_polarisations_eV": 7.14, "polarisation_of_plasmon_and_onset": "none, as they are those of the mean ε", "lowest_plasmon_eV": 11.81, "interband_onset_eV": null, "reflectance_percent": {"450 nm": 63, "550 nm": 63, "633 nm": 64, "650 nm": 65}, "permittivity_at_633_nm": {"ε1": -8.9, "ε2": 23}, "dip_in_reflectance": {"wavelength_nm": 600, "reflectance_percent": 62}, "interband_ε2": {"0.5 eV": 32, "0.75 eV": 32, "1 eV": 35, "1.25 eV": 32, "1.5 eV": 28, "2 eV": 22, "3 eV": 16, "5 eV": 4.0}, "plasmonic_quality_−ε1/ε2_at_633_nm": 0.39, "colour_CIELAB": {"L*": 84, "a*": -1, "b*": -1, "C*": 1}, "sunlight_absorbed_by_an_opaque_piece_percent": 29, "daylight_through_a_10_nm_film_percent": 17, "width_of_hyperbolic_range_eV": 0.0, "absorption_of_a_small_sphere_in_water_um2_per_um3": {"400 to 700 nm": 12, "700 to 1350 nm": 3.8}, "mean_interband_ε2_from_800_to_2500_nm": 32}, "ground_state": {"method": "r²SCAN", "program": "dft", "energy_above_hull_meV_per_atom": 12, "magnetic_order": "ferromagnetic"}, "notes_on_the_results": {"notes": ["The free electrons' plasma energy is 7.38 eV (7.5 across c and 7.1 along c). The mean ε₁ first rises through zero at 6.15 eV, but with an ε₂ of 4.1 that is too damped to count as a plasmon. With such a loss a zero counts only if its width is under a fifth of its energy, and this one's width is 2.21 eV. The lowest zero that is sharp, or has little loss, is the plasmon at 11.81 eV.", "Up to 8 eV, the mean ε₂ of the transitions between bands has local peaks of 35 at 1.0 eV and 6.3 at 6.8 eV. It is already over 1 at 0.3 eV, the lowest energy that is looked at, so no onset is given. A clear window, in which it stays under 1 just above the plasmon, is looked for only where the plasmon lies under 5 eV.", "At 633 nm, depending on the polarisation, it reflects 63% across c and 66% along c, a contrast of 3 points.", "The absorption of a small sphere of it in water has no strong, clear peak between 0.5 and 5 eV, but rises to 132 μm² per μm³ by 5 eV. The sphere's plasmon needs ε₁ near −3.5 and a small ε₂.", "From 6.43 eV to 6.71 eV, ε₁ is negative for one polarisation and positive for another, and that is the widest of several such stretches. But to count as hyperbolic it has to be larger in size than ε₂ in both, and no such range is 0.05 eV wide. Within that stretch it comes nearest at 6.51 eV, where ε is −0.59 + 6.3i across c and 0.44 + 5.0i along c.", "The remaining notes are on the crystal's structure and ground state.", "The crystal lies 12 meV per atom above another structure of this formula, one from our own calculations in space group Pmma."]}, "run_times": {"this_property": ["r²SCAN single point with independent-particle optics (2 atoms, 9,386 k-points, 18 empty bands, spin-polarised): 8.6 min on 4 vCPUs (AMD EPYC)."]}}